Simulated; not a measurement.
{"formula": "PdAuGa3", "space_group": "Immm", "property": "plasma frequency and Fermi velocity", "method": {"name": "r²SCAN", "program": "The DFT code and BoltzTraP2 26.3.1", "known_error": "In our tests on 28 metals, its plasma frequencies missed the measured ones by 13% in the median and were mostly too high, most of all in the magnets Fe and FeSn, at 1.7 and 2.6 times the measured."}, "notes": ["BoltzTraP2 interpolated the bands from 3789 irreducible k-points. The sums over the Fermi surface are at 300 K, without spin–orbit coupling. The plasma frequency is Drude's, unscreened. All electrons are taken to have one mean free path λ, which isn't calculated. Correlations that make electrons heavier are left out."], "structure": {"cell": {"a": 3.938, "b": 7.76, "c": 11.123}, "sites": [["Pd", "4i", 0, 0, 0.2276], ["Au", "4g", 0, 0.192, 0], ["Ga", "4j", 0.5, 0, 0.3791], ["Ga", "8l", 0, 0.2912, 0.3454]], "relaxed_in": "r²SCAN", "starting_structure": "a calculated one from the Alexandria database"}, "values": {"plasma_frequency_eV": 5.82, "rms_fermi_velocity_1e5_m_per_s": 8.21, "resistivity_times_mean_free_path_1e-16_ohm_m2": 13.1, "lowest_plasma_frequency_eV": 4.68, "highest_plasma_frequency_eV": 7.3, "resistivity_times_mean_free_path_along_best_axis_1e-16_ohm_m2": 9.31, "resistivity_times_mean_free_path_along_worst_axis_1e-16_ohm_m2": 18.0}, "ground_state": {"method": "r²SCAN", "program": "dft", "energy_above_hull_meV_per_atom": 67, "magnetic_order": "none"}, "notes_on_the_results": {"notes": ["The plasma frequency is 7.30 eV along a, 5.13 along b and 4.68 along c, with a root mean square of 5.82. On their own k-mesh, these sums have 0.33 states per eV and atom at the Fermi level.", "The resistivity times λ is 9.31 × 10⁻¹⁶ Ω m² along a, 15.0 along b and 18.0 along c, with a harmonic mean of 13.1."]}, "run_times": {"this_property": ["r²SCAN single point with band energies (10 atoms, 288 k-points, bands at 78 k-points): 28 s on 4 vCPUs (AMD EPYC).", "r²SCAN single point with band energies, 10 runs (10 atoms, 288 k-points): from 12 s (bands at 192 k-points) to 38 s (bands at 320 k-points) on 16 vCPUs (AMD EPYC), summing to 4.4 min.", "BoltzTraP2, band interpolation and Boltzmann transport, 4 runs (10 atoms, 6 bands): from 11 s (78 irreducible k-points) to 34 s (1,319 irreducible k-points) on 4 vCPUs (AMD EPYC), summing to 71 s.", "BoltzTraP2, band interpolation and Boltzmann transport (10 atoms, 6 bands, 3,789 irreducible k-points): 62 s on 32 vCPUs (AMD EPYC).", "Together these used 1.8 vCPU-hours."]}}